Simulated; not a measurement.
{"what": "The passage of one Mo atom through monolayer 1H-WSe₂ with no defect.", "series": ["Metals through monolayer 1H-WSe₂ with no defect (the metal changes)", "Mo through monolayer 1H-WSe₂ with no defect, under biaxial tension (the strain changes)", "Mo through openings in monolayer 1H-WSe₂ (the opening changes)", "Mo through sheets with no defect (the sheet changes)"], "method": "Plane-wave PAW DFT in our DFT code, with a smooth cutoff about 450 eV, Gaussian smearing of 0.01 eV, a dipole correction and a search for lower electronic states at each minimum and top. Structures, and every value that names no other method, are from r²SCAN+rVV10 on Γ alone, at its own lattice constant. The values of HSE06+rVV10, rev-vdW-DF2, RPBE are single points at those structures, and not their own minima or saddles. HSE06's rVV10 has our DFT code's own fitted damping. RPBE has no dispersion. Each value under energies includes the change that r²SCAN+rVV10 gave on a Γ-centred 3×3 k-mesh. The periodic cell is neutral, with one guest, and the sheet free-standing, with no substrate, metal film or field. Energies are static, with no zero-point or thermal terms, and with collinear spin and no spin–orbit coupling.", "search": "The learned potential PET-MAD-S 1.6 proposed the structures: it dropped the atom on up to ten spots of each face (or of one, where they're alike) and put it at 16 random places in the sheet, all within 2.5 Å of the cell's middle, and relaxed 7 ways through, of which 1 had its minima relaxed in DFT. The minima and tops given here were then relaxed in r²SCAN+rVV10, with every atom free and the cell fixed, the tops by a climbing elastic band. The atom was also dropped on any of the usual sites that those lacked in r²SCAN+rVV10 itself. The path is the lowest over all those hops, which may be joined through copies by symmetry. Hops that looked far lower than the highest weren't climbed. No path was tried on which the atom stays behind in place of one of the sheet's, so a lower route may exist.", "lab_check": "The barriers are unchecked, as we found no measured one for a metal's passage through a known opening. Against related measurements, mostly on supported sheets or bulk crystals, r²SCAN+rVV10 missed two of our marks. Taking a top under the free atom's energy plus 0.3 eV as passable, it gave 4 of 5 reported outcomes (3 of them inferred with DFT's help), but not the only one that was blocked, Au at bilayer silica. For K on graphene it gave a binding 46% (0.46 eV) stronger, and a height just over 7% lower, than those on graphite, against marks of 25% and 7%. It met our marks on 6 bond lengths in graphene's holes (1.2% off on average; 4 are EXAFS fits of N-doped carbon powders) and on adatoms' sites and magnetism (5 of 6 right, but not Co's site).", "known_errors": "The search can miss a lower path or minimum. A second one, with other random starts and twice the effort, moved 5 of 58 random cases' barriers by over 0.1 eV: one down by 0.4 eV (53%), and four up by 8 to 14%. Another learned potential led DFT to a barrier over 0.1 eV lower in 2 of 27 (by 4 to 5%), and to such a deeper minimum in 1 of 28 (by 7% of its binding). Cells about twice as large moved 10 barriers by 0.05 eV on average (1.5% of their mean, but 45% of the smallest), and their binding energies by up to 7%, though the cases that depend most on the k-mesh weren't among them. In 4 cases VASP, on the same structures, differed by up to 0.02 eV in the barrier (at most 8%) and up to 0.13 eV in the binding energy (29% of that one).", "definitions": "A minimum counts if the guest has pulled none of the sheet's atoms from its place, or else only where no other was found. A landing is the lowest such one that an atom dropped from that side relaxed into, which can lie within the sheet, or at which the proposed paths stopped at over 2.2 Å from the middle on that side, if the way from there has the same top. A barrier is the path's top over that landing, so it leaves out the energy to get away again afterwards. The binding energy is the free atom's and the empty sheet's, less that of the deepest minimum that counts, which needn't lie on the path. A height is over the sheet's middle plane, as that lies about the atom. The solid metal is bcc Mo.", "empty_sheet": {"cell": "W27Se54", "unstrained_lattice_constant_A": 3.299, "faces_are_alike": true, "widest_straight_channel_radius_to_the_nuclei_A": 1.9, "cell_moment_muB": {"r²SCAN+rVV10": 0.0, "HSE06+rVV10": 0.0, "rev-vdW-DF2": 0.0, "RPBE": 0.0}, "highest_filled_and_lowest_empty_level_from_the_upper_vacuum_eV": {"r²SCAN+rVV10": [-5.34, -3.64], "HSE06+rVV10": [-5.56, -3.5]}}, "free_atom_moment_muB": {"r²SCAN+rVV10": 6.0, "HSE06+rVV10": 6.0, "rev-vdW-DF2": 6.0, "RPBE": 6.0}, "outcome": "A trap lies on the path, out of which the atom has to climb about 1.4 eV in r²SCAN+rVV10, more than the barrier from above. In r²SCAN+rVV10 the cell's moment is 6 μB at the upper landing and 0 at the top, so the barrier assumes that the spin changes freely on the way.", "energies": {"barrier_from_above_eV": {"r²SCAN+rVV10": 1.22, "HSE06+rVV10": 1.4, "rev-vdW-DF2": 0.29, "RPBE": 0.91}, "binding_energy_eV": {"r²SCAN+rVV10": 0.87, "HSE06+rVV10": 1.24, "rev-vdW-DF2": 1.58, "RPBE": 0.15}, "top_over_the_free_atom_eV": {"r²SCAN+rVV10": 0.5, "HSE06+rVV10": 0.64, "rev-vdW-DF2": -0.54, "RPBE": 0.66}, "top_over_the_deepest_minimum_eV": {"r²SCAN+rVV10": 1.37, "HSE06+rVV10": 1.89, "rev-vdW-DF2": 1.04, "RPBE": 0.8}, "deepest_minimum_over_the_solid_metal_eV": {"r²SCAN+rVV10": 5.12}, "top_over_the_solid_metal_eV": {"r²SCAN+rVV10": 6.49}}, "agreement": {"barrier_from_above": "The 4 functionals span 1.11 eV (91% of r²SCAN+rVV10's value), and agree on the sign.", "binding_energy": "The 4 functionals span 1.43 eV (164% of r²SCAN+rVV10's value), and agree on the sign.", "top_over_the_free_atom": "The 4 functionals span 1.20 eV (240% of r²SCAN+rVV10's value), and differ in sign."}, "landing_from_above": {"height_A": 3.78, "nearest_neighbours_A": {"Se": [2.85, 2.86, 2.86]}, "guest_hirshfeld_moment_muB": 5.04, "guest_bader_charge_e": 0.33, "largest_move_of_a_sheet_atom_A": 0.03, "cell_moment_muB": {"r²SCAN+rVV10": 6.0, "HSE06+rVV10": 6.0, "rev-vdW-DF2": 6.0, "RPBE": 6.0}, "highest_filled_and_lowest_empty_level_from_the_upper_vacuum_eV": {"r²SCAN+rVV10": [-4.3, -3.68], "HSE06+rVV10": [-4.23, -3.51]}}, "deepest_minimum": {"height_A": -0.0, "nearest_neighbours_A": {"Se": [2.5, 2.5, 2.58, 2.58, 2.67, 2.67], "W": [2.53, 2.54, 2.63]}, "guest_hirshfeld_moment_muB": 0.0, "guest_bader_charge_e": 0.85, "sheet_bonds_opened": ["Se–W from 2.53 to 3.91 Å", "Se–W from 2.53 to 3.91 Å"], "sheet_bonds_made": ["Se–W from 4.16 to 2.69 Å", "Se–W from 4.16 to 2.69 Å"], "largest_move_of_a_sheet_atom_A": 1.49, "cell_moment_muB": {"r²SCAN+rVV10": 0.0, "HSE06+rVV10": 0.0, "rev-vdW-DF2": 0.0, "RPBE": 0.0}, "highest_filled_and_lowest_empty_level_from_the_upper_vacuum_eV": {"r²SCAN+rVV10": [-4.67, -3.97], "HSE06+rVV10": [-4.93, -3.87]}}, "top_of_the_path": {"height_A": 1.13, "nearest_neighbours_A": {"Se": [2.39, 2.41, 2.67, 2.8], "W": [2.39, 2.84, 2.84]}, "guest_hirshfeld_moment_muB": 0.0, "guest_bader_charge_e": 0.76, "sheet_bonds_opened": ["Se–W from 2.53 to 4.24 Å", "Se–W from 2.53 to 3.63 Å"], "largest_move_of_a_sheet_atom_A": 1.05, "cell_moment_muB": {"r²SCAN+rVV10": 0.0, "HSE06+rVV10": 0.0, "rev-vdW-DF2": 0.0, "RPBE": 0.0}, "highest_filled_and_lowest_empty_level_from_the_upper_vacuum_eV": {"r²SCAN+rVV10": [-4.85, -4.36], "HSE06+rVV10": [-5.16, -4.33]}, "energy_of_bending_the_sheet_alone_eV": 7.03}, "lower_minimum_with_an_atom_of_the_sheet_out_of_its_place": {"under_the_deepest_that_counts_eV": 1.37, "height_A": 0.11, "from_the_axis_A": 1.8, "nearest_neighbours_A": {"Se": [2.5, 2.53, 2.54, 2.54, 2.61], "W": [2.58, 3.2, 3.21, 3.23, 3.27, 3.32]}, "sheet_bonds_opened": ["Se–W from 2.53 to 3.98 Å", "Se–W from 2.53 to 4.94 Å", "Se–W from 2.53 to 3.37 Å", "Se–W from 2.53 to 3.58 Å", "Se–W from 2.53 to 4.42 Å", "Se–W from 2.53 to 4.45 Å"], "sheet_bonds_made": ["Se–W from 4.16 to 2.63 Å"]}, "path": {"about": "From above to below, in r²SCAN+rVV10, without the finer mesh. Energies count from the landing from above, and the images' include the smearing's entropy.", "steps": [{"minimum_eV": 0.0, "height_A": 3.78, "nearest_neighbours_A": {"Se": [2.85, 2.86, 2.86]}}, {"hop": "climbed", "top_eV": 1.13, "images_height_A": [3.78, 3.75, 2.73, 2.25, 1.81, 1.54], "images_eV": [0.0, 0.0, 0.72, 1.13, 0.69, 0.38], "images_cell_moment_muB": [6.0, 6.0, 4.0, 2.0, 2.0, 0.0]}, {"minimum_eV": 0.38, "height_A": 1.54, "nearest_neighbours_A": {"W": [2.31, 2.92, 2.92], "Se": [2.4, 2.4, 2.64, 2.72]}}, {"hop": "climbed", "top_eV": 1.15, "images_height_A": [1.54, 1.13, 0.89, 0.74, 0.36, -0.0], "images_eV": [0.38, 1.15, 0.83, 0.53, 0.56, -0.22], "images_cell_moment_muB": [0, 0, 0, 0, 0, 0]}, {"minimum_eV": -0.22, "height_A": -0.0, "nearest_neighbours_A": {"Se": [2.5, 2.5, 2.58, 2.58, 2.67, 2.67], "W": [2.53, 2.54, 2.63]}}, {"hop": "climbed", "top_eV": 1.15, "images_height_A": [-0.0, -0.36, -0.75, -0.87, -1.13, -1.42, -1.54], "images_eV": [-0.22, 0.57, 0.53, 0.67, 1.15, 0.61, 0.38], "images_cell_moment_muB": [0, 0, 0, 0, 0, 0, 0]}, {"minimum_eV": 0.38, "height_A": -1.54, "nearest_neighbours_A": {"W": [2.31, 2.92, 2.92], "Se": [2.4, 2.4, 2.64, 2.72]}}, {"hop": "a copy of another by symmetry", "top_eV": 1.13, "images_height_A": [-1.54, -1.81, -2.25, -2.73, -3.75, -3.78], "images_eV": [0.38, 0.69, 1.13, 0.72, 0.0, 0.0], "images_cell_moment_muB": [0.0, 2.0, 2.0, 4.0, 6.0, 6.0]}, {"minimum_eV": 0.0, "height_A": -3.78, "nearest_neighbours_A": {"Se": [2.85, 2.86, 2.86]}}]}, "structures": {"about": "Cartesian positions in Å, from r²SCAN+rVV10, of the guest and of 24 of the sheet's atoms about its way.", "cell": [[14.846, 8.572, 0.0], [-14.846, 8.572, 0.0], [0.0, 0.0, 17.0]], "empty": ["W 3.30 1.90 0.00", "W 0.00 1.90 0.00", "Se 1.65 0.95 1.67", "Se 1.65 0.95 -1.67", "Se 0.00 3.81 1.67", "Se 0.00 3.81 -1.67", "W -3.30 -3.81 0.00", "Se -1.65 -4.76 1.67", "Se -1.65 -4.76 -1.67", "W 0.00 -3.81 0.00", "W -1.65 -0.95 0.00", "Se 0.00 -1.90 1.67", "Se 0.00 -1.90 -1.67", "W 1.65 -0.95 0.00", "Se 3.30 -1.90 1.67", "Se 3.30 -1.90 -1.67", "W -4.95 -0.95 0.00", "Se -3.30 -1.90 1.67", "Se -3.30 -1.90 -1.67", "Se -4.95 0.95 1.67", "Se -4.95 0.95 -1.67", "W -3.30 1.90 0.00", "Se -1.65 0.95 1.67", "Se -1.65 0.95 -1.67"], "landing_from_above": ["Mo -1.64 -0.96 3.80", "W 3.30 1.91 0.00", "W 0.01 1.91 0.00", "Se 1.66 0.96 1.67", "Se 1.65 0.95 -1.66", "Se 0.00 3.81 1.67", "Se 0.00 3.80 -1.67", "W -3.30 -3.82 0.00", "Se -1.65 -4.77 1.67", "Se -1.65 -4.76 -1.66", "W 0.00 -3.82 0.00", "W -1.65 -0.95 0.02", "Se 0.02 -1.92 1.69", "Se -0.01 -1.90 -1.65", "W 1.65 -0.95 0.00", "Se 3.31 -1.90 1.67", "Se 3.30 -1.90 -1.67", "W -4.95 -0.95 0.00", "Se -3.31 -1.91 1.69", "Se -3.29 -1.90 -1.65", "Se -4.96 0.96 1.67", "Se -4.95 0.95 -1.67", "W -3.31 1.91 0.00", "Se -1.65 0.97 1.69", "Se -1.65 0.95 -1.65"], "deepest_minimum": ["Mo -0.30 -0.19 0.00", "W 3.28 1.86 0.00", "W -0.01 2.33 0.00", "Se 1.57 0.86 1.59", "Se 1.57 0.86 -1.59", "Se 0.01 4.04 1.76", "Se 0.01 4.04 -1.76", "W -3.30 -3.93 0.00", "Se -1.63 -4.80 1.68", "Se -1.63 -4.80 -1.68", "W 0.03 -3.94 0.00", "W -2.94 -0.21 0.00", "Se 0.11 -2.01 1.65", "Se 0.11 -2.01 -1.65", "W 1.98 -1.28 0.00", "Se 3.49 -2.05 1.77", "Se 3.50 -2.05 -1.77", "W -5.25 -1.28 0.00", "Se -3.38 -2.01 1.66", "Se -3.38 -2.01 -1.66", "Se -4.83 0.86 1.59", "Se -4.83 0.86 -1.59", "W -3.25 2.33 0.00", "Se -1.63 1.22 1.71", "Se -1.63 1.22 -1.71"], "top_of_the_path": ["Mo -0.85 -0.45 1.14", "W 3.25 1.87 0.11", "W -0.12 2.10 0.13", "Se 1.52 0.90 1.78", "Se 1.55 0.87 -1.43", "Se 0.03 4.00 1.75", "Se 0.04 3.90 -1.64", "W -3.29 -3.85 -0.09", "Se -1.69 -4.79 1.67", "Se -1.58 -4.79 -1.66", "W 0.04 -3.92 0.10", "W -2.30 -0.62 -0.76", "Se 0.35 -2.31 2.09", "Se -0.10 -1.85 -1.42", "W 1.75 -1.13 0.23", "Se 3.46 -2.02 1.81", "Se 3.28 -1.92 -1.61", "W -5.00 -1.13 -0.16", "Se -3.13 -1.80 1.42", "Se -3.53 -2.24 -2.10", "Se -4.89 0.87 1.51", "Se -4.82 0.93 -1.69", "W -3.19 2.07 0.00", "Se -1.76 1.54 2.10", "Se -1.57 1.36 -1.91"]}, "run_times": ["relaxation with r²SCAN+rVV10 in our DFT code (3 atoms): 8 s on 8 vCPUs (AMD EPYC).", "starting structures, relaxed by the learned potential PET-MAD-S 1.6 (81 atoms): 38 s on 4 vCPUs (AMD EPYC).", "r²SCAN+rVV10 relaxations in our DFT code, with searches for lower electronic states, 12 runs (81 to 82 atoms): 138 to 824 s each on 16 vCPUs (AMD EPYC).", "a search for resting places and paths, by the learned potential PET-MAD-S 1.6 (82 atoms): 984 s on 8 vCPUs (Intel Xeon).", "r²SCAN+rVV10 climbing elastic band in our DFT code, with a search for lower electronic states at its top, 5 runs (82 atoms): 519 to 1,341 s each on 16 vCPUs (AMD EPYC).", "single points in our DFT code, with searches for lower electronic states, by r²SCAN+rVV10, rev-vdW-DF2, RPBE, 5 runs (1 to 82 atoms): 29 to 921 s each on 16 vCPUs (AMD EPYC).", "HSE06+rVV10 single point in our DFT code, started from r²SCAN+rVV10's, with searches for lower electronic states, 4 runs (1 to 82 atoms): 16 to 85 s each on one H200.", "single points in our DFT code, with searches for lower electronic states, by r²SCAN+rVV10 (81 atoms): 404 s on 16 vCPUs (AMD EPYC).", "HSE06+rVV10 single point in our DFT code, started from r²SCAN+rVV10's, with searches for lower electronic states (81 atoms): 42 s on one H100.", "r²SCAN+rVV10 relaxation of the solid metal in our DFT code (1 atoms): 9 s on 8 vCPUs (AMD EPYC)."]}